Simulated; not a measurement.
{"formula": "Hf3Ru3SiP2", "space_group": "P-62m", "property": "plasma frequency and Fermi velocity", "method": {"name": "r²SCAN", "program": "The DFT code and BoltzTraP2 26.3.1", "known_error": "In our tests on 28 metals, its plasma frequencies missed the measured ones by 13% in the median and were mostly too high, most of all in the magnets Fe and FeSn, at 1.7 and 2.6 times the measured."}, "notes": ["BoltzTraP2 interpolated the bands from 126 irreducible k-points. The sums over the Fermi surface are at 300 K, without spin–orbit coupling. The plasma frequency is Drude's, unscreened. All electrons are taken to have one mean free path λ, which isn't calculated. Correlations that make electrons heavier are left out."], "structure": {"cell": {"a": 6.437, "c": 3.779}, "sites": [["Hf", "3f", 0.4235, 0, 0], ["Ru", "3g", 0.752, 0, 0.5], ["Si", "1a", 0, 0, 0], ["P", "2d", "1/3", "2/3", 0.5]], "relaxed_in": "r²SCAN", "starting_structure": "a calculated one, made by putting other elements into a structure from the Materials Project or the Crystallography Open Database and relaxing it with the learned potential PET-OMat"}, "values": {"plasma_frequency_eV": 3.6, "rms_fermi_velocity_1e5_m_per_s": 4.05, "resistivity_times_mean_free_path_1e-16_ohm_m2": 16.4, "lowest_plasma_frequency_eV": 2.65, "highest_plasma_frequency_eV": 4.98, "resistivity_times_mean_free_path_along_best_axis_1e-16_ohm_m2": 8.77, "resistivity_times_mean_free_path_along_worst_axis_1e-16_ohm_m2": 29.1}, "ground_state": {"method": "r²SCAN", "program": "dft", "energy_above_hull_meV_per_atom": 0, "magnetic_order": "none"}, "notes_on_the_results": {"notes": ["The plasma frequency is 2.65 eV in the ab plane and 4.98 along c, with a root mean square of 3.60. On their own k-mesh, these sums have 0.46 states per eV and atom at the Fermi level.", "The resistivity times λ is 29.1 × 10⁻¹⁶ Ω m² in the ab plane and 8.77 along c, with a harmonic mean of 16.4."]}, "run_times": {"this_property": ["r²SCAN single point with band energies, 2 runs (9 atoms, 396 k-points): 20 s (bands at 56 k-points) and 27 s (bands at 126 k-points) on 4 vCPUs (AMD EPYC).", "r²SCAN single point with band energies (9 atoms, 396 k-points, bands at 320 k-points): 24 s on 16 vCPUs (AMD EPYC).", "BoltzTraP2, band interpolation and Boltzmann transport, 2 runs (9 atoms, 5 bands): 4 s (56 irreducible k-points) and 5 s (126 irreducible k-points) on 4 vCPUs (AMD EPYC).", "Together these used 10 vCPU-minutes."]}}